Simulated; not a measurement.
{"formula": "Mn3Al10", "space_group": "P6_3/mmc", "property": "barrier to an atom's migration", "of": {"atom": "Al", "mechanism": "interstitial", "path": "the easiest"}, "method": {"name": "r²SCAN in a supercell, on paths from nudged elastic bands in the learned potential PET-OMat", "program": "The DFT code, with UPET 0.3.1 and ASE 3.30 for the paths", "known_error": ""}, "notes": ["The barrier is the least energy, above the lowest form of one isolated interstitial, at which the hops that were found join into an endless path. The energy to make the interstitial, its binding to other defects, and zero-point motion are left out.", "The supercell has 78 atoms and repeats every 10.9 Å, with the crystal's lattice held. The interstitial is neutral, since the crystal is a metal.", "The potential's own figures and the hops' lengths come from structures that the learned potential PET-OMat relaxed and DFT didn't. The potential was trained on PBE.", "The limiting hop is that of DFT's path, and needn't be the one that sets the potential's own barrier.", "PET-OMat takes no spins as input, and learned mostly from parallel ones.", "An element's sites are numbered in the order in which the structure lists them.", "The search follows a limited number of forms and hops, and can miss a lower path.", "Fixed settings of the search for hops, unless a run says otherwise: BFGS relaxes the defect's forms to 0.015 eV/Å or for 150 steps, whichever comes first. Each hop is first relaxed halfway along, in up to 5 of the roomiest ways past the atoms in between. Only hops that may bear on a barrier, and a few more, get a band, by one of those ways. Another way gets one only if its middle lies below that band's top, so a lower way can be missed. A band starts with 5 to 9 images between its ends, and has springs of 1 eV/Å² and the improved tangent. FIRE moves it to 0.3 eV/Å or for 25 steps, and then, with its top image climbing and looser limits for the others, to 0.04 eV/Å or for 80 steps. A band that passes a resting place is split there. A top image that hasn't settled is then moved on its own, by BFGS. A hop is given up if its ends relax to other places, if over 0.12 eV/Å is left on its top image, or if an atom jumps over 2.2 Å between images. In a larger cell BFGS relaxes each form and saddle to 0.01 eV/Å or for 110 steps, with a saddle kept from moving along its unstable mode, or along its band if none is found. It counts as lost there if its fastest atom's distance to one of its 4 nearest neighbours changes by over 0.3 Å. Any band still running 120 minutes into the search is stopped, and so is any relaxation at 180 minutes.", "Fixed settings of the denser bands in PET-OMat: up to 12 hops that still have no saddle, and may decide the easiest path or the barrier that was asked for, get such bands from two starts, and keep the lower. Those have 7 to 35 images between their ends, whatever number the run has set, and springs of 5 eV/Å². FIRE moves them whole for up to 250 steps, and only then do their top images climb, by BFGS. They are given up 220 minutes into the search, and in this potential the search's other two limits on time are 180 minutes longer than usual.", "Fixed settings of DFT's correction of a hop: it takes up to 10 quasi-Newton steps, which start from the potential's force constants and move no atom over 0.2 Å. They end once the next is predicted to change the energy by under 0.02 eV, or 0.06 after the last that is allowed, and that change is added. A saddle whose first forces reach 0.15 eV/Å (rms) is also tested by a step off it, if any step is left.", "The remaining notes are on the crystal's structure and ground state.", "r²SCAN can give a metal moments that are too large, or that the real one lacks, and can choose the wrong order."], "caution": "Some of these results are doubtful; see the notes after them.", "structure": {"cell": {"a": 7.517, "c": 7.864}, "sites": [["Mn", "6h", 0.1173, 0.2346, 0.25], ["Al", "2a", 0, 0, 0], ["Al", "6h", 0.4574, 0.9148, 0.25], ["Al", "12k", 0.2041, 0.4082, 0.5632]], "relaxed_in": "r²SCAN", "starting_structure": "a calculated one from the Materials Project"}, "values": {"barrier_eV": 1.08, "path_crosses_the_crystal": "in all three directions", "hops_calculated_in_DFT": [{"between": "form C and form B", "atoms_move_by_Å": [1.22, 1.1], "saddle_above_the_lowest_form_eV": 0.64}, {"between": "form C and form B", "atoms_move_by_Å": [3.51, 1.1], "saddle_above_the_lowest_form_eV": 1.08}, {"between": "form C and form C", "atoms_move_by_Å": [2.48, 1.1, 1.1], "saddle_above_the_lowest_form_eV": 1.08}, {"between": "form C and form B", "atoms_move_by_Å": [3.14, 1.98, 1.1], "saddle_above_the_lowest_form_eV": 1.08}, {"between": "form C and form C", "atoms_move_by_Å": [2.42, 2.41, 1.24, 1.24], "saddle_above_the_lowest_form_eV": 1.2}, {"between": "form A and form B", "atoms_move_by_Å": [2.72, 1.98], "saddle_above_the_lowest_form_eV": 1.3}, {"between": "form A and form C", "atoms_move_by_Å": [2.94, 1.24], "saddle_above_the_lowest_form_eV": 1.3}, {"between": "form A and form B", "atoms_move_by_Å": [2.23, 2.13], "saddle_above_the_lowest_form_eV": 1.38}, {"between": "form A and form C", "atoms_move_by_Å": [2.23, 1.98, 1.1], "saddle_above_the_lowest_form_eV": 1.38}], "energy_above_the_lowest_form_eV": {"form A": 0.0, "form C": 0.55}, "neighbours_of_the_atom_that_moves_farthest": {"at_the_limiting_saddle": "6 Al at 2.40 to 2.55 Å and 4 Mn at 2.98 to 3.33 Å", "nearest_other_atom_there": "Al at 3.58 Å"}, "by_the_learned_potential_alone": {"barrier_without_size_correction_eV": 1.35, "energies_along_the_limiting_hop_without_size_correction_eV": [0.75, 1.05, 1.52, 1.34, 0.95, 0.76, 0.75, 0.75, 0.65], "limiting_hop_bows_by_Å": 0.7}}, "ground_state": {"method": "r²SCAN", "program": "dft", "energy_above_hull_meV_per_atom": 0, "magnetic_order": "antiferromagnetic"}, "notes_on_the_results": {"notes": ["As the potential relaxes it in this supercell, without DFT, the interstitial can rest in several forms. Form A is at (0.67, 0.33, 0.25), with 9 Al at 2.49 to 2.73 Å. Form B, which is 0.65 eV higher, is at (0.33, 0.67, 0.10), with 6 Al at 2.45 to 2.48 Å and 3 Mn at 2.89 Å. Form C, which is 0.75 eV higher, is a pair of Al atoms 2.31 Å apart, in place of one on a site of Al2.", "The barrier isn't corrected for the strain between the defect and its periodic copies, which is often worth 0.1 eV. The potential's correction, from a cell of 312 atoms (17.0 Å), wasn't applied, since the potential misses r²SCAN's energy for a form or saddle here by over 0.2 eV. The potential's own barrier is about the same in both cells, at 1.35 and 1.30 eV.", "The supercell's net moment is 0.6 μB with the interstitial at rest, and 0.0 at the saddle. Each was started from one pattern of spins, and other states of the spins or orbitals, which weren't searched, could shift the barrier.", "On the potential's interstitial and saddle, r²SCAN found forces of 0.13 eV/Å (rms). Relaxing them in r²SCAN moved atoms by up to 0.10 Å. That took 1 step for the interstitial and 1 step for the saddle.", "Of 19 candidate hops, the potential has a finished band for 13. The search dropped 4 of the 19 beforehand, for lying over about 5 eV halfway or for sliding to another resting place. Those with no finished band include one from form B to form B, of 2.31 Å along c, whose roughly relaxed middle lies at 1.26 eV.", "In the supercell the potential has 1.35 eV for the saddle that limits its own easiest path, and on the same structures, with no atom moved, a second potential, MACE-MPA-0, has 1.01 eV."]}, "run_times": {"this_property": ["The learned potential PET-OMat, relaxations and nudged elastic bands for an interstitial's hops, then single points of the smaller cell in MACE-MPA-0 (79 atoms, at least 13 paths, minima and saddles relaxed again with 313 atoms): 14 min on 16 vCPUs (AMD EPYC).", "The learned potential PET-OMat, finite-difference Hessian to precondition DFT's steps, 11 runs (79 atoms): 34 to 65 s each on 4 vCPUs, summing to 9.2 min.", "r²SCAN single point, 31 runs (79 atoms, 50 k-points, spin-polarised): 1.7 to 8.1 min each on 16 vCPUs, summing to 2.3 h.", "Together these used 41 vCPU-hours."]}}